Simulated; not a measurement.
{"film": "amorphous In–Ga oxide (In:Ga = 1:5)", "defect": "an oxygen vacancy", "method": "Plane-wave PAW DFT in VASP 6.6.1, with the potentials In_d, Ga_d_GW, Zn, O and H, at 450 eV, in a periodic amorphous cell of about 72 metal atoms, made self-consistent at the one k-point (¼, ¼, ¼). Each run begins with a rough one in PBEsol, which in a charged cell gives a BRMIX warning, as it starts from neutral atoms. Every run is a single point at a structure that r²SCAN relaxed in our DFT code, in a cell that a learned potential had quenched. A defect's structure is a minimum from a search about one site. It needn't be the lowest there, nor its charge the stable one. The cell has one defect for about 100 O, and a uniform background cancels any charge. Its O are matched to the perfect film's by the least movement, which also names any vacant site, and a distance from the defect is from the nearest of that site and its H. r²SCAN and LAK are meta-GGAs, and HSE06 is a screened hybrid. A shift is a core electron's binding energy, as XPS sees it, less its element's mean in the perfect cell. An initial-state shift has no hole, and is that of the depth of r²SCAN's 1s level, for the metals too. A shift with the hole comes from the cost in total energy of taking an electron from one atom's O 1s, In 3d, Ga 2p or Zn 2p shell and out of the cell, while the valence electrons relax, without spin, and the atoms and the other core electrons are held. That cost less the 1s level's depth is set against its mean over eight O, or two atoms of that metal, drawn at random from the perfect cell, and the difference is added to the initial-state shift. A defect's cell is aligned with the perfect one on the levels of the half of the atoms that lie furthest from the defect. The atoms described are any hydroxyl's O, the nearest metal to any H on metal and, where electrons are trapped, the nearby metal or pair of metals whose spheres gain most s electrons in r²SCAN. Beside an H, those must also match the metals that hold the electrons in our DFT code. If that leaves no O or no metal, the most changed one is added, which is that within 4 Å whose 1s level the defect moves most, up or down. In, Ga and Zn count as bonded to O within 2.65, 2.35 and 2.5 Å, and to H within 2.45, 2.2 and 2.25, and H to O within 1.3.", "film's_making": "The film is modelled by 8 cubic, periodic and stoichiometric cells of 180 atoms, with no surface and no hydrogen of their own. A learned potential cooled each from a melt, at 10 K/ps from 1,900 to 700 K, at no pressure. r²SCAN relaxed the cells to zero pressure, though a cube keeps a shear stress of about 1 GPa, and aged them: it put a vacancy (neutral, and +2) or a proton at each O, or a hydride beside each metal atom, relaxed, undid that and relaxed again, and kept any form that was over 0.04 eV lower with no O–O or metal–metal bond. A wider search can still find lower ones. A sputtered or ALD film isn't made so, and its structure may differ.", "known_errors": "An initial-state shift can have the wrong sign beside a defect: in our first 450 or so defects, r²SCAN's hole added 0.4 to 1.0 eV at a hydroxyl, and took 0.3 to 1.0 eV from a metal with trapped electrons, 0.2 ± 0.1 from a hydride's metal and 0.1 ± 0.2 from an O beside a vacancy. Beside a charged defect that was alone, with no free carriers, the shifts would be roughly 0.2 eV higher for each positive charge and lower for each negative one, which can be 100% of them, and that isn't added. The few drawn atoms leave the zero of the shifts with a hole unsure by about 0.04 eV, or 8% of a shift of 0.5 eV. In five defects' cells, a cutoff of 600 eV or four k-points moved r²SCAN's shifts by at most 0.01 eV, or 2% of their mean size. Between gases, such shifts were within about 5% of those of PySCF with all electrons, though each metal had only two or three gases. No larger cell was tried, and no second code has repeated a film.", "lab_check": "Against hydroxyls' measured O 1s shifts in eight crystalline hydroxides and oxyhydroxides, r²SCAN's were 14% (0.16 eV) off on average, mostly too small, which passes our bar of 25%. LAK's and HSE06's were 12% off. In amorphous InGaZnO₄, ZnGa₂O₄ and ZnAl₂O₄, seven separations of O 1s from a metal's line, less the same in that metal's own oxide, were 92% (0.23 eV) off in r²SCAN, which misses that bar, though the sources themselves scatter by 0.1 to 0.3 eV. The shifts of metal–metal bonds in GaSe and InSe had the right sign and were 33% too small, but are too few for a test. No shift at a vacancy or a hydride was checked.", "series": "XPS shifts: oxygen vacancies in amorphous In–Ga oxide (In:Ga = 1:5)", "cell": {"name": "cell 7, site 80", "atoms_with_no_defect": "In12 Ga60 O108", "side_Å": 12.94, "film's_density_g/cm³": 5.5}, "charge": "0", "metals_about_the_vacant_site_in_the_perfect_film": "Ga3", "atoms_within_4_Å_of_the_defect_or_described_below,_by_their_numbers_in_this_cell,_xyz_in_Å": "the vacant site: 0.00 0.00 0.00; Ga 69: -1.67 -0.30 -0.08; O 155: -1.06 0.72 -1.64; Ga 23: 0.06 1.99 -0.85; Ga 17: -0.43 -1.32 1.73; O 136: -0.63 2.53 0.76; O 119: 1.76 1.68 -1.37; O 78: 1.83 2.11 1.13; O 150: -2.77 0.99 0.78; O 171: 1.19 -2.19 1.80; O 135: -0.02 -0.13 3.10; O 105: 0.10 -1.46 -2.80; O 131: -2.71 -1.67 -0.79; O 124: 2.41 -2.16 -0.70; Ga 24: 1.86 -1.64 -2.37; Ga 45: 0.44 2.45 2.41; Ga 21: -0.64 0.16 -3.45; Ga 41: -2.49 2.89 0.64; O 132: 3.60 -0.28 1.43", "about_this_form": ["The film doesn't go back once this defect is undone, so its changes include a lasting rearrangement."], "atoms": [{"line": "O 1s of atom 124", "is": "the most changed O within 4 Å", "neighbours_(and_how_many_O_each_metal_has)": "Ga at 1.83 Å (4 O), Ga at 1.86 Å (4 O), In at 2.27 Å (5 O)", "from_the_defect_Å": 3.31, "in_the_perfect_film": "Ga at 1.80 Å (4 O), Ga at 1.83 Å (4 O), Ga at 2.00 Å (5 O)", "moved_from_there_Å": 0.73, "initial-state_shift_in_r²SCAN_eV": 0.27, "of_which_the_change_from_the_perfect_film_eV": 0.47, "shift_with_the_hole_eV": {"r²SCAN": 0.26, "LAK": 0.27, "HSE06": 0.27}}, {"line": "Ga 2p of atom 17", "is": "a metal with a share of the trapped electrons", "neighbours": "O at 1.84, 1.86 and 1.92 Å; nearest metal Ga at 2.42 Å", "from_the_defect_Å": 2.21, "in_the_perfect_film": "O at 1.86, 1.89, 1.98, 1.99 and 2.00 Å; nearest metal Ga at 3.17 Å", "moved_from_there_Å": 1.94, "s_electrons_gained_in_r²SCAN": 0.16, "initial-state_shift_in_r²SCAN_eV": -0.43, "of_which_the_change_from_the_perfect_film_eV": -0.06, "shift_with_the_hole_eV": {"r²SCAN": -0.79, "LAK": -0.86, "HSE06": -0.85}}, {"line": "Ga 2p of atom 69", "is": "a metal with a share of the trapped electrons", "neighbours": "O at 1.86, 1.91 and 1.96 Å; nearest metal Ga at 2.42 Å", "from_the_defect_Å": 1.7, "in_the_perfect_film": "O at 1.81, 1.85, 1.87 and 1.94 Å; nearest metal Ga at 2.70 Å", "moved_from_there_Å": 0.43, "s_electrons_gained_in_r²SCAN": 0.1, "initial-state_shift_in_r²SCAN_eV": 0.07, "of_which_the_change_from_the_perfect_film_eV": 0.0, "shift_with_the_hole_eV": {"r²SCAN": -0.23, "LAK": -0.28, "HSE06": -0.27}}], "other_atoms_within_4_Å": {"columns": "the atom (and its neighbours), its distance from the defect in Å, its initial-state shift in r²SCAN, and the change in that from the perfect film, in eV", "rows": ["O 155 (Ga3, was Ga4) 2.08 0.62 0.36", "Ga 23 (4 O, was 5 O) 2.17 0.24 0.38", "O 136 (Ga3) 2.71 0.13 0.41", "O 119 (Ga3) 2.79 0.19 0.41", "O 78 (Ga3) 3.01 -0.73 0.02", "O 150 (Ga3) 3.05 -0.30 -0.18", "O 171 (InGa2) 3.07 -0.51 0.35", "O 135 (InGa2) 3.10 -0.50 0.09", "O 105 (Ga3) 3.16 0.23 0.35", "O 131 (InGa2) 3.28 0.08 -0.20", "Ga 24 (4 O) 3.43 0.10 0.22", "Ga 45 (5 O) 3.46 0.04 0.12", "Ga 21 (5 O) 3.52 0.46 0.53", "Ga 41 (5 O) 3.87 -0.13 0.15", "O 132 (Ga3) 3.88 -0.30 -0.09"]}, "initial-state_shifts_in_r²SCAN_of_the_cell's_107_O": {"mean_change_from_the_perfect_film_of_the_11_within_4_Å_eV": 0.18, "greatest_eV": {"here": 1.07, "at_the_same_sites_in_the_perfect_film": 1.1}, "number_over_+0.8_eV": {"here": 3, "at_the_same_sites_in_the_perfect_film": 4}}, "mean_seconds_for_one_hole_on_16_vCPUs,_with_the_last_two_starting_from_r²SCAN's_orbitals": {"the start in PBEsol": 250, "r²SCAN": 410, "LAK": 466, "HSE06": 2679}, "run_times": ["r²SCAN ground state, with core levels and field gradients, in VASP, 2 runs (179 to 180 atoms): 568 to 700 s each on 16 vCPUs (AMD EPYC, Intel Xeon).", "single points with a core hole in r²SCAN, then LAK, then HSE06, in VASP, 3 runs (179 atoms): 2,518 to 4,735 s each on 16 vCPUs (AMD EPYC, Intel Xeon).", "LAK ground state, with core levels and field gradients, in VASP (179 atoms): 722 s on 16 vCPUs (Intel Xeon).", "HSE06 ground state, with core levels and field gradients, in VASP (179 atoms): 4,634 s on 16 vCPUs (AMD EPYC)."]}